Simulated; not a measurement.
{"formula": "Ca2ScSbO6", "space_group": "P2_1/c", "property": "point defect", "of": {"defect": "W on Sb's site"}, "method": {"name": "r²SCAN supercell at one k-point, searched from several starting structures in PBEsol, relaxed in VASP, given its energies by single points in our DFT code, corrected for its size, and set against HSE06's band edges", "program": "VASP 6.6.1 for the supercells' structures, with our DFT code for their energies, our DFT code for the band edges and the permittivity, and pydefect 0.10.1 for the correction", "known_error": "Twenty donors' levels were 0.15 eV from measured ones on average, but the seven deeper than 0.1 eV were 0.4 off and the worst 1.4; formation energies were 0.5 eV off for Schottky and Frenkel pairs, nearly all in halides, and a like calculation of neutral oxygen vacancies was 0.8 eV off. All those tests but the oxygen vacancies' had VASP's energies for the supercells, and not our DFT code's. The cells weren't relaxed again in our DFT code, which would usually change the energies only slightly. A capture's relaxation and emission peak are more sensitive to that."}, "notes": ["Charges from +1 to −3 were calculated, in a supercell of 80 atoms whose images lie 11.0 Å apart. There, at one mean-value k-point, away from Γ, VASP relaxed 18 defect structures with PBEsol, and then, with r²SCAN, the best at each charge that the defect held. A relaxation stops, often at its first step in the second functional, once it is predicted to gain under 4 meV more in the first or 8 meV in the second, and that gain is counted. One that runs out of steps may have up to 50 meV left. The size correction (after Kumagai and Oba) uses a static permittivity of 16 to 21 by axis.", "Where W has a partly filled d or f shell, its levels are less sure, since r²SCAN misplaces such a shell.", "Each charge's spin was chosen at a k-point that splits degenerate levels, and in PBEsol unless another came close there, so a higher one may be the true one. Only the nearest neighbours are listed, so longer bonds may be left out. HSE06 often makes so wide a gap too narrow, by a few tenths of an eV or, in the widest, by over 2 eV, so levels may lie further from one edge or both than is given, and one just inside the true gap may be missed. The edges' error also passes into the formation energies of charged states, and of those with a shallow or localised carrier.", "Spin–orbit coupling is left out, though it is strong in the 5d shell of W, so any level or spin that involves that shell is less sure.", "The remaining notes are on the crystal's structure and ground state.", "The gap in r²SCAN is typically 20 to 30% too narrow, by our tests."], "caution": "Some of these results are doubtful; see the notes after them.", "structure": {"cell": {"a": 5.49, "b": 5.643, "c": 9.582, "beta": 124.96}, "sites": [["Ca", "4e", 0.2624, 0.05, 0.7497], ["Sc", "2a", 0, 0, 0], ["Sb", "2d", 0.5, 0, 0.5], ["O", "4e", 0.1615, 0.0329, 0.2574], ["O", "4e", 0.2583, 0.6974, 0.049], ["O", "4e", 0.3582, 0.211, 0.0519]], "relaxed_in": "r²SCAN", "starting_structure": "a calculated one from the Materials Project"}, "values": {"host_band_gap_eV": 5.78, "stable_charges": [1, 0, -1], "further_charges_may_be_stable": true, "transition_levels": [{"charges": "+1/0", "above_valence_band_eV": 4.33, "below_conduction_band_eV": 1.45}, {"charges": "0/-1", "above_valence_band_eV": 4.76, "below_conduction_band_eV": 1.02}], "formation_energy_with_fermi_level_at_valence_band_top_eV": {"+1": -3.4, "0": 0.93, "-1": 5.69}, "formation_energy_with_fermi_level_in_mid_gap_eV": -0.51, "growth_for_these_energies": {"favours_the_defect": "most", "chemical_potentials_from_elements_at_0_K_eV": {"W": -2.57, "Sb": 0.0}, "in_equilibrium_with": ["elemental Sb", "solid Sc₂O₃ from the Materials Project", "solid CaWO₄ from the Materials Project", "solid Ca₃WO₆ from the Materials Project"]}, "unpaired_electrons": {"+1": 0, "0": 1, "-1": 2}, "capture_of_a_carrier": {"charge_before": 0, "captures": "hole", "zero_phonon_line_eV": 4.33, "relaxation_energy_eV": 1.01, "mean_phonon_energy_meV": 89, "huang_rhys_factor": null, "classical_barrier_to_nonradiative_capture_eV": null, "emission_peak_if_radiative_eV": 3.32, "emission_width_at_300_K_eV": 0.73}}, "ground_state": {"method": "r²SCAN", "program": "our DFT code", "energy_above_hull_meV_per_atom": 0, "magnetic_order": "none"}, "notes_on_the_results": {"notes": ["Aligned by the mean electrostatic potential, HSE06's valence-band top lies 0.78 eV below r²SCAN's, and its conduction-band bottom 0.46 eV above r²SCAN's, whose gap is 4.54 eV with the supercell's settings. These values leave out spin–orbit coupling, which hardly changes the ground state's gap. Unless it is said below, a deep level stays put while those edges move, so its depth changes by that edge's shift.", "The formation energies and levels are from single points in our DFT code with r²SCAN, at the same k-point, on the structures that VASP relaxed: the perfect cell's and the defect's at charges of +1, 0, −1, −2 and −3. The elements' energies are our DFT code's too, as the chemical potentials are. The structures, the spins, the orbitals that decide which states count and the relaxation that follows a capture are VASP's. So are r²SCAN's own gap and band edges above, and the energy by which the perfect crystal traps a carrier, which therefore compares only roughly with the energies here.", "At a charge of +1, it has 6 O at 1.93 Å, where Sb had 6 O at 1.99 Å. At a charge of 0, with one unpaired electron and 81% of the atoms' spin on one W, it has 6 O at 1.95 to 2.00 Å, where Sb had 6 O at 1.99 Å. At a charge of −1, with two unpaired electrons and 82% of the atoms' spin on one W, it has 6 O at 2.01 to 2.05 Å, where Sb had 6 O at 1.99 Å. At a charge of −3, with two unpaired electrons and 82% of the atoms' spin on one W, it has 6 O at 2.01 to 2.06 Å, where Sb had 6 O at 1.99 Å.", "At a charge of 0 the defect can capture a hole from the valence-band top, which frees 4.33 eV. The atoms then move, by 1.1 amu^½ Å in mass-weighted distance, and give 1.01 eV to phonons, so the emission peaks at 3.32 eV. Of that relaxation, 0.39 eV is the correction for the cell's size, mostly for the ions' polarisation beyond it. The motion and its forces are only those within the cell. By the forces that set off that motion, the phonons' mean energy is 89 meV. That makes the band 0.70 eV wide at half its height in the cold, and 0.73 eV at 300 K. The classical barrier to capture and the Huang–Rhys factor are too sensitive to the small forces that were left on the initial structure to be given. Any error in HSE06's gap passes into these energies. Stiff modes rule the phonons' mean energy, so a Huang–Rhys factor made from it would be a lower bound. This isn't the light of a transition within W's own d or f shells, which wasn't calculated. The hole is taken from its band's edge, though by this method it first traps itself in this crystal, by 0.64 eV, which would lower the zero-phonon line by as much. In our tests in GaN, this method's emission peaks were 0.15 to 0.9 eV too low.", "At a charge of −3, but for the move of the conduction-band bottom to HSE06's, electrons are bound hardly more deeply than in the perfect crystal, if at all, and may lie on the host. So that charge isn't counted. Whether a charge more negative than −1 is stable isn't known, since that turns on an energy that this method can't give.", "These numbers aren't settled, and are only for information. With the Fermi level at the valence-band top, the formation energy came out at 11.21 eV at a charge of −2 and 16.30 eV at −3. Counted from the valence-band top, the runs put the level (−1/−3) at 5.30 eV.", "O₂ is taken as no richer than at 1000 K and 1 bar, and all else is at 0 K. With the Fermi level less than 3.40 eV above the valence-band top, or less than 0.09 eV below the conduction-band bottom, its energy is below zero, so it would form until it had pushed the Fermi level back."]}, "run_times": {"this_property": ["Our DFT code, r²SCAN single point, 7 runs: from 13 s (20 atoms, 36 k-points) to 2.5 min (80 atoms, 1 k-point, spin-polarised, charged cell) on 4 vCPUs, summing to 9.2 min.", "Our DFT code, HSE06 single point with band energies (20 atoms, 24 k-points, bands at 1 k-point): 56 s on 16 vCPUs (AMD EPYC).", "Our DFT code, r²SCAN single point with band energies (20 atoms, 72 k-points, bands at 4 k-points): 20 s on 4 vCPUs (AMD EPYC).", "Our DFT code, r²SCAN DFPT Γ-point phonons, permittivity and Born charges with their ground state (20 atoms, 36 k-points, further k-points of its own for the field's response): 42 s on 16 vCPUs (AMD EPYC).", "pydefect, finite-size charge corrections, 23 runs: 2 to 3 s each on 4 vCPUs, summing to 61 s.", "Its runs, timed or not, include those on the perfect crystal, and any on an element, but not those behind its hull of competing phases."]}}